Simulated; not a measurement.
{"formula": "Ge4SeS3", "space_group": "P-1", "property": "band gap under pressure", "method": {"name": "r²SCAN+rVV10, from cells of slightly less and more volume with the shape and atoms relaxed, at 0 K", "program": "dft", "known_error": "In our tests of r²SCAN on nine mostly stiff crystals without moments, the gap's dE/d ln V was on average 1.0 eV from the measured one and its dE/dP 7 meV per GPa, though a soft crystal's error per GPa can be many times that."}, "notes": ["Its molecules, chains or layers are only weakly bound to one another, so the modulus, and any slope per GPa, is rough.", "The remaining notes are on the crystal's structure and ground state.", "The gap in r²SCAN+rVV10 is typically 20 to 30% too narrow, by our tests."], "structure": {"cell": {"a": 5.772, "b": 5.772, "c": 11.264, "alpha": 101.97, "beta": 101.65, "gamma": 101.43}, "sites": [["Ge", "2i", 0.114, 0.2517, 0.117], ["Ge", "2i", 0.2436, 0.624, 0.6295], ["Ge", "2i", 0.2426, 0.8628, 0.3712], ["Ge", "2i", 0.3783, 0.2492, 0.8776], ["Se", "2i", 0.2989, 0.2984, 0.3498], ["S", "2i", 0.194, 0.2135, 0.6569], ["S", "2i", 0.2077, 0.6945, 0.1495], ["S", "2i", 0.2967, 0.8087, 0.8512]], "relaxed_in": "r²SCAN+rVV10", "starting_structure": "an ordered model of a disordered alloy, made by putting other elements into a structure from the Materials Project or the Crystallography Open Database and relaxing it with the learned potential PET-OMat"}, "values": {"gap_slope_with_pressure_meV_per_GPa": -49.6, "gap_slope_with_log_volume_eV": 1.29, "least_direct_gap_slope_with_log_volume_eV": 1.29, "hydrostatic_bulk_modulus_GPa": 26.0}, "ground_state": {"method": "r²SCAN+rVV10", "program": "dft", "energy_above_hull_meV_per_atom": 27, "band_gap_eV": 1.24, "magnetic_order": "none"}, "notes_on_the_results": {"notes": ["With 2% less and more volume (steps of 0.02 in ln V), and the shape and atoms relaxed, the pressure changes by +0.56 and −0.48 GPa, which is a bulk modulus of 26.0 GPa. Each 1% of volume changes a by 0.34%, b by 0.33% and c by 0.40%, and the angles too.", "The r²SCAN+rVV10 gap changes by −24 meV when squeezed and by +28 meV when stretched, so dE/d ln V is 1.29 eV and dE/dP is −49.6 meV per GPa.", "The gap stays direct, so the least direct gap has nearly the same slope."]}, "run_times": {"this_property": ["r²SCAN+rVV10 relaxation in a fixed cell, 9 runs (16 atoms, 120 k-points): from 14 s (1 step) to 50 s (5 steps) on 16 vCPUs (AMD EPYC), summing to 5.8 min.", "r²SCAN+rVV10 single point with band energies, 3 runs (16 atoms, 32 k-points): from 8 s (bands at 36 k-points) to 11 s (bands at 64 k-points) on 16 vCPUs (AMD EPYC), summing to 28 s.", "Together these used 1.7 vCPU-hours."]}}